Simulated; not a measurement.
{"formula": "CeGdO2Te", "space_group": "I4mm", "property": "Bader charges", "method": {"name": "r²SCAN, with Bader's analysis of the density", "program": "our DFT code", "known_error": "In our tests on over 100 crystals, our DFT code's and VASP's mean charges of an element differed by 0.01 e in the median, and by about 0.3 e at most, in perchlorates, where our DFT code's match a calculation with all the electrons."}, "notes": ["A Bader charge is not an oxidation state: in a salt it's usually smaller, and in an alloy it also counts how the atoms share the space.", "Our own script averages the atoms' charges, and gives any maximum of the density on a bond between two like atoms of a non-metal or metalloid to those atoms.", "The values leave out spin–orbit coupling.", "The remaining notes are on the crystal's structure and ground state.", "r²SCAN leaves the 4f electron of trivalent Ce at the Fermi level, which can make an insulator a metal. A partly filled 4f shell has several states in r²SCAN, and a calculation can end in one that is up to 0.1 eV per atom above the lowest.", "Beside the open 4f shell of trivalent Ce, Eu or Yb, the gap in r²SCAN usually opens at the 4f levels, and was 4 to 8 times too narrow in our tests on five oxides.", "r²SCAN can choose the wrong magnetic order, or give one to a crystal that really has none."], "caution": "The crystal's structure or ground state is in some doubt; see the notes after the results.", "values": {"mean_charges_e": {"Ce": 1.98, "Gd": 2.04, "O": -1.35, "Te": -1.31}, "mean_basin_volumes_Å3": {"Ce": 19.2, "Gd": 16.4, "O": 13.2, "Te": 41.4}}, "structure": {"cell": {"a": 4.019, "c": 12.793}, "sites": [["Ce", "2a", 0, 0, 0], ["Gd", "2a", 0, 0, 0.3196], ["O", "4b", 0, 0.5, 0.4055], ["Te", "2a", 0, 0, 0.6617]], "relaxed_in": "r²SCAN", "starting_structure": "a calculated one from the Open Quantum Materials Database"}, "ground_state": {"method": "r²SCAN", "program": "our DFT code", "energy_above_hull_meV_per_atom": 7, "magnetic_order": "antiferromagnetic"}, "notes_on_the_results": {"notes": ["The remaining notes are on the crystal's structure and ground state.", "In its magnetic order, a distortion strains the crystal by up to 0.3% and shifts atoms by up to 0.03 Å, which is averaged out in the structure that is given."]}, "run_times": {"this_property": ["Our DFT code, r²SCAN single point with Bader charges (10 atoms, 200 k-points, spin-polarised): 2.1 min on 16 vCPUs (Intel Xeon)."]}}